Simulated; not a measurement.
{"subject": "Segregation of Ti in place of Sc to the Σ5 (210)[001] symmetric tilt boundary of Al3Sc (L12)", "series": ["Guests in place of Sc at the Σ5 (210)[001] symmetric tilt boundary of Al3Sc (L12), in which the guest changes", "Ti in place of Sc at the grain boundaries of Al3Sc (L12), in which the boundary changes"], "method": "Plane-wave PAW r²SCAN, at a cutoff of 360 eV, with no spin–orbit coupling, zero-point energy or entropy. The periodic cell has 168 sites and one guest for every 1.12 nm² of the boundary, 9.1 Å from its images. Its size is fixed, and its second boundary, whose atoms are held, is 13.2 Å away. The learned potential PET-MAD proposed forms at the boundary from 19 starts. r²SCAN relaxed 2 of those forms, mostly the likeliest to be lowest. The perfect crystal, in a cell of 108 sites, was searched likewise. Throughout, the perfect crystal included, the guest replaces one Sc atom. It may prefer another sort of site, which isn't compared here. A guest beside a vacancy wasn't tried, and a large one may lie lower there. Relaxations ran to 0.015 eV/Å, looser than the program's default, on 3 k-points with a Gaussian smearing of 0.25 eV. Each energy is a single point on 18 k-points, at a smearing of 0.15 eV, with a search for lower electronic states, extrapolated to no smearing. In those the program solves a few k-points and interpolates to the rest, which isn't its default, and the search's trials take a coarser mesh. The other cells' meshes are about as dense. The other methods are such single points on r²SCAN's lowest structures, scaled to their own volume of Al3Sc: PBEsol (330 eV, lengths × 0.9961) and RPBE (330 eV, lengths × 1.0128). Neighbours are an element's atoms up to 1.25 times as far as its nearest. A Bader charge is left out where the program warned that the basins are ill-defined. A segregation energy is a form's energy less that of the guest's lowest form in the perfect crystal, so a negative one means that the boundary binds it. Whether the guest would dissolve or precipitate isn't tested.", "known_errors": "In our tests on 6 cases in conducting compounds, twice the area moved the lowest segregation energy by 0.03 eV on average (3% of the mean size, and at most 0.05 eV), and the change in the work of separation by 0.02 eV on average (2% of the mean size, and at most 0.03 eV). Harder searches on other potentials found a form over 0.05 eV lower, in the bulk or at the boundary, in 1 of 20 random cases, and on the faces in 1 of 20. The wider cells were of NiAl, RuAl and TiN, the searches were in those, ZrN and TaN, and neither had a silicide or an antisite.", "lab_check": "Too few measurements could be compared to pass or fail our segregation energies in conducting compounds. Against the only one, a loosely measured free energy in NiAl, r²SCAN bound the guest too strongly, by 438% of the measured size.", "clean_boundary": {"method": "r²SCAN", "crystal": "L12", "sigma": 5, "disorientation_deg": 36.87, "energy_J_m2": 0.9, "excess_volume_A": 0.41, "work_of_separation_J_m2": 2.28, "roomiest_hole_radius_A": 2.34, "roomiest_hole_radius_in_the_bulk_A": 2.04, "repeat_in_coincidence_cells": 1, "found_by": "A search of 1,721 trials on interatomic potentials, ranked by the learned PET-MAD, varied the grains' slide, the boundary's number of atoms and its repeat, at the crystal's composition. r²SCAN relaxed the lowest candidates, and this is the lowest of those that ended soundly, or the simplest that ties with it. Another form lies within 3% of its energy."}, "in_the_perfect_crystal": [{"form": "in place of Sc", "r²SCAN": {"site_without_the_guest": {"neighbours": "12 Al at a mean 2.89 Å", "Voronoi_volume_A3": 17.1}, "guest_to_neighbours_A": {"Al": [2.85, 2.85, 2.85, 2.85, 2.85, 2.85, 2.85, 2.85, 2.85, 2.85, 2.85, 2.85]}, "guest_Voronoi_volume_A3": 16.4, "largest_move_of_the_host_A": 0.04, "guest_Bader_charge_e": 0.94}}], "at_the_boundary": [{"form": "in place of Sc, 3.0 Å from the plane (the tightest site)", "such_places_per_nm2": 5.36, "r²SCAN": {"site_without_the_guest": {"neighbours": "11 Al at a mean 2.89 Å", "Voronoi_volume_A3": 18.4}, "guest_to_neighbours_A": {"Al": [2.75, 2.8, 2.8, 2.8, 2.8, 2.81, 2.81, 2.85, 2.85, 2.85, 2.9]}, "guest_Voronoi_volume_A3": 17.1, "largest_move_of_the_host_A": 0.12, "segregation_energy_eV": -0.05}}, {"form": "in place of Sc, 0.9 Å from the plane (the roomiest site)", "such_places_per_nm2": 5.36, "r²SCAN": {"site_without_the_guest": {"neighbours": "13 Al at a mean 3.08 Å and 7 Sc at a mean 4.34 Å", "Voronoi_volume_A3": 20.7}, "guest_to_neighbours_A": {"Al": [2.84, 2.86, 2.86, 2.86, 2.86, 2.89, 2.92, 2.92, 2.98, 2.98, 3.54]}, "guest_Voronoi_volume_A3": 19.4, "largest_move_of_the_host_A": 0.16, "segregation_energy_eV": 0.62}}], "lowest_form": {"segregation_energy_eV": {"r²SCAN": -0.05, "PBEsol": -0.06, "RPBE": -0.05}, "agreement": "In PBEsol the boundary binds the guest. In r²SCAN and RPBE the value is within 0.05 eV of zero. They span 0.01 eV, or 17% of the largest."}, "cohesion": {"method": "The cell is parted at the weakest cut that was found for the clean boundary (others may be as weak) by 13 Å of vacuum, with a dipole correction, and relaxed. The change in the work of separation is the guest's energy on the faces less that in its lowest form at the boundary (Rice and Wang's measure), so a positive one strengthens it and a negative one embrittles it. This is ideal brittle parting, with no plasticity, and it matters only as far as the guest gathers there. r²SCAN relaxed 2 of the potential's forms on the faces.", "lab_check": "Too few measurements could be compared to pass or fail our changes to cohesion in conducting compounds. r²SCAN had the right sign for 0 of 2 guests that mechanical tests find to strengthen NiAl's boundaries, or for 2 of 2 with the guest left where the cut finds it. No other compound was checked.", "with_the_guest_in_its_lowest_form_on_or_just_under_either_face": {"form": "in place of Sc, 2.9 Å beneath the outermost plane of a face that ends in Al", "r²SCAN": {"site_without_the_guest": {"neighbours": "11 Al at a mean 2.88 Å", "Voronoi_volume_A3": 18.4}, "guest_to_neighbours_A": {"Al": [2.75, 2.78, 2.78, 2.81, 2.81, 2.81, 2.81, 2.83, 2.86, 2.89, 2.89]}, "guest_Voronoi_volume_A3": 17.0, "largest_move_of_the_host_A": 0.12, "guest_Bader_charge_e": 0.9, "change_in_work_function_eV": -0.01, "segregation_energy_eV": -0.15}, "change_in_work_of_separation_eV_per_guest": {"r²SCAN": -0.1, "PBEsol": -0.09, "RPBE": -0.08}, "at_this_coverage": {"r²SCAN": {"J_m2": -0.01, "percent_of_the_clean_work": -0.6}}, "agreement": "The methods agree on the sign. In r²SCAN, PBEsol and RPBE it lowers the work of separation of the boundary. They span 0.02 eV, or 20% of the largest."}, "with_the_guest_left_where_that_cut_finds_it": "the same form"}, "structure": {"about": "The lowest form at the boundary, relaxed in r²SCAN, in Å, from the guest outwards. The boundary is normal to z.", "cell": [[12.26, 0.0, 0.0], [0.0, 9.138, 0.0], [0.0, 0.0, 26.415]], "atoms": "Ti 0.00 0.00 0.00; Al 0.00 0.88 -2.60; Al -1.96 0.88 1.79; Al 1.96 0.88 1.79; Al 2.02 -0.92 -1.71; Al -2.02 -0.92 -1.71; Al -2.02 1.78 -0.78; Al 2.02 1.78 -0.78; Al 1.98 -1.86 0.86; Al -1.98 -1.86 0.86; Al 0.00 -2.76 -0.73; Al 0.00 2.67 1.13; Sc 0.00 -1.86 -3.51; Sc 0.00 3.63 -1.65; Sc 4.09 -0.04 0.12; Sc -4.09 -0.04 0.12; Al -2.06 -1.16 3.37; Sc 0.00 1.05 3.98; Al 2.06 -1.15 3.37; Sc 0.00 -3.51 2.24; Al -2.04 2.70 -3.50; Al 2.04 2.70 -3.50; Al 2.02 3.40 2.87; Al -2.03 3.39 2.87; Al -2.04 -0.03 -4.45; Al 2.04 -0.03 -4.45; Al -4.08 0.88 -2.60; Al 4.08 0.88 -2.60; Al -2.04 -3.69 -2.54; Al 2.04 -3.69 -2.54; Al 4.06 -2.80 -0.71; Al -4.06 -2.80 -0.71; Al -2.03 4.55 0.25; Al 2.03 4.55 0.25; Al 4.06 2.69 1.18; Al -4.06 2.69 1.18; Al 0.00 -1.88 5.04; Sc 0.00 1.80 -5.35; Sc -4.07 3.60 -1.62; Sc 4.07 3.60 -1.62; Sc -4.08 -1.86 -3.49; Sc 4.08 -1.86 -3.49; Sc -4.06 1.07 3.95; Sc 4.06 1.07 3.95; Sc -4.05 -3.50 2.22; Sc 4.05 -3.50 2.22; Al 2.04 -3.64 4.38; Al -2.04 -3.64 4.38; Al -2.04 2.63 5.36; Al 2.04 2.62 5.36; Al 0.00 4.53 -4.40; Al -2.04 -0.06 5.98; Al 2.05 -0.06 5.98; Al -2.05 -2.80 -5.29; Al 2.05 -2.80 -5.29; Al 0.00 -0.93 -6.27; Al 6.13 -0.94 -1.70; Al -6.13 1.79 -0.78; Al 6.13 0.97 1.84; Al 6.13 -1.94 0.85; Al 4.09 -1.87 5.04; Al -4.09 -1.87 5.04; Sc 4.09 1.80 -5.35; Sc -4.09 1.80 -5.35; Al -6.13 -1.13 3.32; Al 0.00 1.75 6.94; Al 2.04 3.61 -6.22; Al -2.04 3.61 -6.22; Al 4.09 4.53 -4.39; Al -4.09 4.53 -4.39; Al -4.09 -0.93 -6.27; Al 4.09 -0.93 -6.27; Al -6.13 2.71 -3.49; Al -2.04 0.88 -7.24; Al 2.05 0.87 -7.24; Al 6.13 -0.04 -4.45; Sc 0.00 4.52 6.10; Al -6.13 -3.70 -2.53; Al 6.13 3.44 2.89; Al 6.13 4.52 0.26; Al -2.04 -2.80 6.99; Al 2.05 -2.80 6.99; Sc 0.00 -0.98 7.85; Sc 0.00 -3.70 -7.13; Al -4.08 1.74 6.93; Al 4.09 1.74 6.93; Al -2.04 -1.80 -7.84; Al 2.05 -1.80 -7.84; Al -6.13 -3.60 4.36; Al -6.13 2.61 5.35; Al -6.13 -0.06 5.96; Al -6.13 -2.80 -5.28; Al 0.00 2.68 -8.17; Sc 4.10 4.51 6.08; Sc -4.09 4.51 6.09; Sc -4.09 -0.98 7.86; Sc 4.09 -0.99 7.86; Al 2.05 3.61 7.92; Al -2.05 3.61 7.92; Sc -4.09 -3.70 -7.12; Sc 4.09 -3.70 -7.12; Al 2.04 0.85 8.76; Al -2.04 0.85 8.76; Sc 0.00 -0.25 -9.23; Al 6.13 3.62 -6.21; Al -4.09 2.68 -8.17; Al 4.09 2.68 -8.17; Al -6.13 0.87 -7.24; Al 0.00 -3.71 8.82; Al -6.13 -2.80 6.99; Sc 0.00 2.69 9.71; Al -2.04 4.42 -8.84; Al 2.04 4.42 -8.84; Sc -4.09 -0.25 -9.23; Sc 4.09 -0.25 -9.23; Al 2.04 -1.88 9.71; Al -2.04 -1.88 9.71; Al -6.13 -1.81 -7.84; Al -2.04 1.95 -9.88; Al 2.04 1.95 -9.88; Al 4.09 -3.71 8.82; Al -4.09 -3.71 8.82; Al 0.00 -0.06 10.61; Al -6.13 3.61 7.92; Al -6.13 0.85 8.75; Al -2.04 -2.62 -10.31; Al 2.04 -2.62 -10.31; Sc 4.09 2.68 9.71; Sc -4.09 2.68 9.71; Al -4.09 -0.06 10.61; Al 4.09 -0.06 10.61; Al -2.04 -0.14 -11.36; Al 2.04 -0.14 -11.36; Al -6.13 4.42 -8.84; Al -6.13 -1.88 9.71; Al 2.04 4.52 10.67; Al -2.04 4.52 10.67; Sc 0.00 4.32 -10.97; Al -6.13 1.95 -9.88; Al -2.04 1.76 11.50; Al 2.04 1.76 11.50; Sc 0.00 -2.78 11.57; Al 0.00 -1.89 -12.03; Al -6.13 -2.62 -10.31; Sc -4.09 4.32 -10.97; Sc 4.09 4.32 -10.97; Sc -4.09 -2.78 11.57; Sc 4.09 -2.78 11.57; Al 2.04 -0.97 12.43; Al -2.04 -0.97 12.43; Al 2.04 2.76 -12.35; Al -2.04 2.76 -12.35; Al -4.09 -1.89 -12.03; Al 4.09 -1.89 -12.03; Al -6.13 -0.14 -11.36; Al 0.00 3.63 12.49; Sc 0.00 0.86 -13.07; Al -6.13 4.52 10.67; Al -6.13 1.76 11.50; Al -4.09 3.63 12.49; Al 4.09 3.63 12.49; Al 2.04 -3.71 -12.96; Al -2.05 -3.71 -12.96; Sc -4.09 0.86 -13.08; Sc 4.09 0.86 -13.08; Al 6.13 -0.97 12.43; Al -6.13 2.76 -12.35; Al 6.13 -3.71 -12.96"}, "run_times": ["relaxations with the learned potential PET-MAD, which propose the guest's sites, 3 runs (108 to 168 atoms): 97 to 226 s each on 16 vCPUs (AMD EPYC).", "r²SCAN relaxation, 10 runs (108 to 168 atoms): 44 to 274 s each on 8 vCPUs (AMD EPYC).", "r²SCAN single point, with a search for lower electronic states, in the DFT code, 2 runs (108 atoms): 219 to 276 s each on 8 vCPUs (AMD EPYC).", "PBEsol stresses of the perfect crystal, for its lattice, in the DFT code (4 atoms): 5 s on 16 vCPUs (AMD EPYC).", "PBEsol single point, with a search for lower electronic states, in the DFT code, 2 runs (108 atoms): 105 to 111 s each on 8 vCPUs (AMD EPYC).", "RPBE stresses of the perfect crystal, for its lattice, in the DFT code (4 atoms): 5 s on 16 vCPUs (AMD EPYC).", "RPBE single point, with a search for lower electronic states, in the DFT code, 2 runs (108 atoms): 114 to 181 s each on 8 vCPUs (AMD EPYC).", "r²SCAN single point, with a search for lower electronic states, in the DFT code, 2 runs (168 atoms): 36 s each on one H100.", "r²SCAN single point, with a search for lower electronic states, in the DFT code, 2 runs (168 atoms): 354 to 676 s each on 16 vCPUs (AMD EPYC).", "PBEsol single point, with a search for lower electronic states, in the DFT code, 4 runs (168 atoms): 17 to 33 s each on one H200.", "RPBE single point, with a search for lower electronic states, in the DFT code (168 atoms): 21 s on one H100.", "RPBE single point, with a search for lower electronic states, in the DFT code, 3 runs (168 atoms): 17 to 27 s each on one H200.", "r²SCAN single point, with a search for lower electronic states, in the DFT code (168 atoms): 45 s on one H200."]}